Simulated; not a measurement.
{"material": "amorphous SiO₂/largely crystalline HfO₂ with an oxide layer of 75% Mo and 25% Gd", "family": "dipole layers between amorphous silica and largely crystalline hafnia", "design": {"dopant": "Mo", "codopant": "Gd", "share": 25}, "added_cations_1e14_per_cm2": {"Gd": 1.81, "Mo": 5.44}, "method": "Learned potentials made this structure. NEP89 quenched the two films, and PET-MAD relaxed them, and then, with every mass set to 25 u, melted the middle of the stack at 5000 K, held it at 3200 K for 4.5 ps, cooled it to 1400 K in 9 ps and then to 100 K, and relaxed it. r²SCAN in VASP at 420 eV (PAW, Γ point, dipole correction) then relaxed it for up to 12 steps, towards 0.12 eV/Å. Atoms tagged 0 stayed where the potentials put them, and those tagged 2 moved as one body. A threshold shift is the vacuum step of a blank, which is the same stack with a layer of HfO₂, less this stack's. The learned potential is poor for open 4f shells, so it melted Y in place of Gd, and only the DFT relaxation tells the two apart. There Gd is trivalent, with its 4f electrons held in the core, so their levels are left out of the gap. Our DFT code has no PAW file of Eu, Gd or Yb with 4f in the core, so VASP calculated these cells. The undoped ones are our DFT code's.", "check_against_measurements": "This method missed its check: for six elements, differences between mean shifts were 0.32 V off, where 0.25 was allowed and predicting no change gives 0.44. That supports a large change's direction, and not its size. The other quantities are unchecked. Measured with Gd alone, in other stacks: about −0.35 V from a cap of unknown dose, though +0.11 V without the gate's silicon overlayer (Caraveo-Frescas et al., Applied Physics Letters, 2012). No measured shift was compared for Mo.", "limits": "There is no silicon channel, gate metal or fixed charge, and the layer was put at the interface by hand. The potentials have no explicit long-range electrostatics. PET-MAD's energies favour large dipoles more than r²SCAN's do, so it probably exaggerates differences between layers. The slab's free faces can set its gap. The melt's height is fixed by an assumed volume for each oxide, which the added thickness mostly repeats.", "note": "This is one small glass. Its step scatters from glass to glass by 0.6 to 1.2 V, depending on the layer, so only the mean of many is a prediction. A state's shares are of its weight inside VASP's PAW spheres, and another division would give other shares.", "zero_of_the_shifts": "The blank only adds HfO₂ to HfO₂, which should shift nothing, yet its vacuum step lies 0.26 ± 0.05 V from that of the stack with no layer, for an unknown cause. So the zero of these shifts is unsure by about that much, and those from the blank were mostly more negative than the measured ones.", "threshold_shift_of_all_cells_V": {"mean": -0.372, "standard_error": 0.076, "cells": 127, "mean_from_the_stack_with_no_layer": -0.111}, "r2SCAN": {"vacuum_step_hafnia_less_silica_eV": -0.854, "slab_gap_eV": 2.341, "highest_filled_state_shares": {"O": 0.91, "Si": 0.0, "Hf": 0.08, "Mo": 0.0, "Gd": 0.01}, "lowest_empty_state_shares": {"O": 0.23, "Si": 0.0, "Hf": 0.07, "Mo": 0.7, "Gd": 0.01}, "threshold_shift_V": -0.484, "largest_force_left_eV_per_angstrom": 0.104, "dopants": {"Gd": {"effective_coordination_number": 5.72, "oxygen_bond_angstrom": 2.278, "share_of_its_oxygens_on_Si": 0.23, "share_of_its_oxygens_on_Hf": 0.54}, "Mo": {"effective_coordination_number": 3.78, "oxygen_bond_angstrom": 1.797, "share_of_its_oxygens_on_Si": 0.12, "share_of_its_oxygens_on_Hf": 0.5}}, "Si_O_Si_bridges": 44, "oxygens_on_one_Si": 7, "O_O_bonds": 0}, "structure_from_the_learned_potentials": {"cell_angstrom": [10.5, 10.5, 31.0], "elements": "O Si O O O O Si O O O Si O O O Si O O Si O Si O Si O O O Si O Si Si O Si Si O O O O Si O O O O O Si O O O O O Si Si Si Si O O O O O O O O Si O O Si Si Si O O Si O Si O Hf O O O Hf Hf Hf O O O Hf Hf O O O Hf Hf O O Hf O O O O Hf O O Hf Hf Hf O O O O O O Hf O Hf O O O O O Hf O Hf Hf O Hf O Hf O O O O O O Hf O Hf O O O O O Hf Hf O O O O O Mo Gd O O O Mo O O O O Gd O Mo O O O O Mo O O O O Mo O O O Mo O", "tags": "10101111011001011011101010001011110111000010000100101010010000010110110022222221112212211212111112211222112221112121212121212121221122121211121111111111111111111111111111111", "positions_angstrom": [[5.243, 5.367, 14.676], [9.276, 6.598, 9.052], [0.221, 0.634, 12.926], [2.996, 5.014, 5.335], [9.183, 0.982, 10.743], [5.899, 1.12, 13.229], [6.839, 6.216, 11.036], [8.599, 1.913, 13.153], [1.563, 6.036, 7.066], [6.881, 5.591, 12.519], [9.83, 1.641, 12.114], [9.256, 2.443, 7.62], [2.486, 1.594, 9.06], [6.705, 3.437, 13.884], [8.118, 1.306, 7.509], [6.924, 10.282, 11.274], [3.238, 7.212, 11.038], [5.619, 5.34, 8.606], [2.251, 0.144, 11.413], [2.795, 0.351, 10.018], [8.341, 6.297, 10.394], [3.418, 9.474, 7.589], [2.503, 3.507, 10.991], [8.483, 7.932, 8.534], [4.648, 4.135, 12.417], [4.455, 5.193, 6.038], [5.246, 6.572, 5.676], [1.819, 4.564, 6.403], [5.848, 4.668, 13.364], [4.248, 5.209, 7.696], [3.044, 3.997, 12.46], [0.966, 3.877, 10.521], [2.419, 5.447, 12.826], [5.961, 7.584, 11.201], [0.328, 7.123, 8.999], [4.589, 9.501, 12.096], [7.047, 2.226, 12.906], [0.922, 5.494, 10.792], [0.644, 3.569, 8.907], [4.739, 2.2, 7.752], [10.146, 8.079, 6.625], [4.772, 8.794, 7.014], [6.023, 10.113, 12.652], [6.522, 4.073, 8.087], [7.016, 1.912, 6.475], [3.622, 9.763, 9.192], [6.17, 6.789, 8.134], [6.965, 2.403, 11.265], [5.922, 2.996, 6.996], [5.887, 7.631, 6.761], [7.582, 1.082, 10.51], [8.675, 8.676, 7.108], [2.59, 2.958, 13.597], [8.685, 10.321, 7.157], [10.493, 3.039, 11.515], [0.257, 4.085, 6.3], [2.465, 3.141, 6.924], [4.286, 7.4, 13.377], [2.119, 8.528, 7.442], [7.323, 1.287, 8.924], [10.026, 3.853, 7.753], [3.101, 0.407, 6.856], [5.366, 3.873, 5.736], [4.494, 7.879, 11.837], [0.922, 7.451, 7.505], [4.513, 6.782, 14.822], [6.542, 9.285, 13.969], [9.201, 5.213, 8.153], [1.83, 6.529, 11.737], [5.783, 5.293, 10.183], [3.167, 1.871, 7.604], [7.318, 8.254, 6.271], [9.743, 2.415, 24.135], [8.388, 9.419, 25.596], [3.138, 5.915, 25.605], [8.388, 5.915, 25.597], [9.756, 5.914, 24.128], [7.087, 4.162, 25.234], [9.756, 9.416, 24.127], [0.158, 2.29, 18.535], [1.621, 7.997, 19.962], [6.452, 0.753, 20.001], [1.841, 7.665, 25.235], [7.093, 7.666, 25.227], [7.799, 7.913, 16.824], [8.33, 0.679, 23.645], [5.938, 2.417, 25.663], [0.245, 9.431, 20.436], [5.576, 5.884, 20.336], [3.08, 4.158, 23.654], [5.016, 0.173, 15.88], [1.834, 0.667, 25.242], [4.277, 9.453, 21.912], [0.501, 9.809, 18.287], [1.798, 5.923, 21.513], [9.47, 7.768, 19.873], [5.52, 9.44, 19.947], [0.686, 2.415, 25.665], [5.609, 4.163, 23.85], [5.585, 2.594, 20.248], [2.752, 4.177, 21.545], [4.504, 5.916, 24.133], [0.36, 4.163, 23.852], [5.948, 5.92, 25.655], [9.793, 4.065, 20.169], [9.452, 2.417, 22.002], [3.092, 7.667, 23.651], [5.608, 0.669, 23.851], [4.492, 2.417, 24.142], [6.958, 5.963, 21.814], [2.894, 0.584, 21.549], [1.059, 7.755, 12.353], [5.949, 9.414, 25.657], [7.001, 2.454, 21.821], [5.619, 7.667, 23.839], [1.473, 0.642, 20.055], [7.087, 0.668, 25.234], [4.209, 2.248, 21.834], [4.503, 9.417, 24.135], [4.23, 7.406, 17.642], [3.13, 2.418, 25.623], [2.916, 7.721, 21.52], [8.331, 4.156, 23.646], [8.226, 4.199, 21.561], [0.697, 5.919, 25.659], [4.343, 7.614, 19.889], [3.137, 9.418, 25.607], [4.283, 4.304, 20.285], [0.36, 0.67, 23.851], [3.079, 0.679, 23.656], [3.503, 4.102, 18.179], [4.29, 6.068, 22.012], [1.835, 4.162, 25.241], [8.38, 2.417, 25.614], [7.608, 0.012, 16.384], [0.37, 7.666, 23.842], [1.048, 8.237, 15.301], [8.343, 7.668, 23.641], [7.954, 0.685, 21.558], [8.194, 7.572, 21.538], [6.825, 4.204, 20.009], [0.696, 9.413, 25.658], [9.469, 0.757, 20.206], [9.444, 9.349, 22.011], [9.46, 5.937, 21.996], [6.286, 9.582, 15.915], [0.712, 5.978, 19.585], [2.305, 6.176, 17.933], [2.988, 3.488, 16.345], [3.712, 10.469, 19.647], [2.166, 2.215, 15.253], [1.911, 4.005, 19.556], [1.589, 2.466, 21.597], [0.651, 5.518, 15.428], [3.206, 6.698, 15.772], [1.533, 9.63, 13.335], [8.278, 5.451, 17.978], [8.439, 7.111, 18.188], [2.514, 0.53, 14.807], [2.305, 1.207, 17.263], [6.982, 9.272, 21.43], [0.514, 2.378, 15.427], [1.23, 6.816, 16.304], [7.054, 7.325, 19.585], [2.881, 8.946, 17.434], [5.369, 7.672, 15.875], [4.647, 2.561, 18.504], [2.19, 10.35, 18.286], [4.935, 5.614, 18.197], [10.358, 7.027, 17.63], [1.681, 9.456, 21.946], [0.134, 2.387, 20.206], [5.59, 8.992, 17.968]]}, "structure_after_r2SCAN": {"cell_angstrom": [10.5, 10.5, 31.0], "elements": "O Si O O O O Si O O O Si O O O Si O O Si O Si O Si O O O Si O Si Si O Si Si O O O O Si O O O O O Si O O O O O Si Si Si Si O O O O O O O O Si O O Si Si Si O O Si O Si O Hf O O O Hf Hf Hf O O O Hf Hf O O O Hf Hf O O Hf O O O O Hf O O Hf Hf Hf O O O O O O Hf O Hf O O O O O Hf O Hf Hf O Hf O Hf O O O O O O Hf O Hf O O O O O Hf Hf O O O O O Mo Gd O O O Mo O O O O Gd O Mo O O O O Mo O O O O Mo O O O Mo O", "tags": "10101111011001011011101010001011110111000010000100101010010000010110110022222221112212211212111112211222112221112121212121212121221122121211121111111111111111111111111111111", "positions_angstrom": [[5.297, 5.444, 14.633], [9.276, 6.598, 9.052], [0.252, 0.61, 12.822], [2.996, 5.014, 5.335], [9.272, 1.156, 10.658], [6.041, 1.169, 13.246], [6.881, 6.23, 11.027], [8.723, 2.029, 13.111], [1.563, 6.036, 7.066], [6.941, 5.633, 12.514], [9.935, 1.718, 12.064], [9.256, 2.443, 7.62], [2.486, 1.594, 9.06], [6.817, 3.495, 13.914], [8.118, 1.306, 7.509], [7.106, 10.339, 11.309], [3.365, 7.283, 10.967], [5.619, 5.34, 8.606], [2.41, 0.201, 11.465], [2.846, 0.378, 10.033], [8.384, 6.284, 10.399], [3.418, 9.474, 7.589], [2.645, 3.53, 10.913], [8.483, 7.932, 8.534], [4.777, 4.099, 12.41], [4.455, 5.193, 6.038], [5.246, 6.572, 5.676], [1.819, 4.564, 6.403], [5.936, 4.698, 13.37], [4.248, 5.209, 7.696], [3.17, 4.006, 12.397], [1.092, 3.906, 10.481], [2.589, 5.48, 12.734], [6.059, 7.626, 11.164], [0.328, 7.123, 8.999], [4.75, 9.581, 12.041], [7.158, 2.297, 12.913], [1.086, 5.523, 10.714], [0.644, 3.569, 8.907], [4.739, 2.2, 7.752], [10.146, 8.079, 6.625], [4.772, 8.794, 7.014], [6.169, 10.164, 12.661], [6.522, 4.073, 8.087], [7.016, 1.912, 6.475], [3.622, 9.763, 9.192], [6.17, 6.789, 8.134], [7.027, 2.466, 11.268], [5.922, 2.996, 6.996], [5.887, 7.631, 6.761], [7.662, 1.159, 10.503], [8.675, 8.676, 7.108], [2.673, 2.99, 13.534], [8.685, 10.321, 7.157], [10.667, 3.098, 11.54], [0.257, 4.085, 6.3], [2.465, 3.141, 6.924], [4.341, 7.503, 13.326], [2.119, 8.528, 7.442], [7.323, 1.287, 8.924], [10.026, 3.853, 7.753], [3.101, 0.407, 6.856], [5.366, 3.873, 5.736], [4.598, 7.968, 11.787], [0.922, 7.451, 7.505], [4.575, 6.865, 14.76], [6.659, 9.325, 13.974], [9.201, 5.213, 8.153], [1.976, 6.562, 11.66], [5.809, 5.312, 10.183], [3.167, 1.871, 7.604], [7.318, 8.254, 6.271], [9.829, 2.464, 23.983], [8.474, 9.467, 25.444], [3.224, 5.963, 25.454], [8.474, 5.963, 25.445], [9.842, 5.962, 23.976], [7.173, 4.211, 25.082], [9.842, 9.464, 23.975], [0.206, 2.335, 18.404], [1.682, 8.017, 19.872], [6.506, 0.795, 19.913], [1.927, 7.713, 25.083], [7.179, 7.714, 25.075], [7.867, 7.988, 16.693], [8.416, 0.727, 23.493], [6.024, 2.465, 25.511], [0.331, 9.466, 20.312], [5.659, 5.933, 20.21], [3.166, 4.206, 23.502], [5.126, 0.285, 15.835], [1.92, 0.715, 25.09], [4.367, 9.501, 21.777], [0.597, 9.839, 18.178], [1.93, 5.946, 21.41], [9.522, 7.848, 19.741], [5.601, 9.484, 19.878], [0.772, 2.464, 25.513], [5.695, 4.211, 23.698], [5.655, 2.646, 20.118], [2.838, 4.18, 21.418], [4.59, 5.964, 23.981], [0.446, 4.211, 23.7], [6.034, 5.969, 25.503], [9.836, 4.076, 20.037], [9.528, 2.453, 21.858], [3.178, 7.716, 23.499], [5.694, 0.718, 23.699], [4.578, 2.465, 23.99], [7.061, 6.007, 21.664], [2.956, 0.628, 21.421], [1.168, 7.761, 12.273], [6.035, 9.462, 25.505], [7.082, 2.511, 21.686], [5.705, 7.715, 23.687], [1.535, 0.692, 19.934], [7.173, 0.716, 25.082], [4.276, 2.301, 21.701], [4.589, 9.465, 23.983], [4.304, 7.469, 17.562], [3.216, 2.466, 25.471], [3.003, 7.752, 21.394], [8.417, 4.204, 23.494], [8.289, 4.247, 21.417], [0.783, 5.967, 25.507], [4.418, 7.67, 19.769], [3.223, 9.466, 25.455], [4.362, 4.361, 20.172], [0.446, 0.718, 23.7], [3.165, 0.727, 23.504], [3.559, 4.159, 18.091], [4.408, 6.144, 21.878], [1.921, 4.211, 25.09], [8.466, 2.465, 25.462], [7.706, 0.126, 16.377], [0.456, 7.714, 23.69], [1.078, 8.247, 15.252], [8.429, 7.716, 23.489], [8.023, 0.737, 21.432], [8.274, 7.629, 21.408], [6.883, 4.249, 19.885], [0.782, 9.461, 25.506], [9.543, 0.782, 20.085], [9.535, 9.392, 21.878], [9.565, 5.994, 21.823], [6.387, 9.678, 15.923], [0.724, 5.984, 19.548], [2.368, 6.202, 17.856], [3.035, 3.565, 16.266], [3.774, 10.508, 19.532], [2.245, 2.248, 15.191], [1.978, 4.017, 19.465], [1.657, 2.49, 21.478], [0.75, 5.516, 15.337], [3.266, 6.752, 15.702], [1.572, 9.626, 13.342], [8.252, 5.52, 17.855], [8.491, 7.174, 18.066], [2.615, 0.563, 14.749], [2.377, 1.275, 17.162], [7.071, 9.323, 21.324], [0.584, 2.398, 15.327], [1.297, 6.817, 16.238], [7.1, 7.408, 19.471], [2.97, 8.994, 17.311], [5.414, 7.767, 15.814], [4.677, 2.602, 18.41], [2.283, 10.398, 18.175], [4.991, 5.669, 18.093], [10.391, 7.016, 17.524], [1.774, 9.508, 21.808], [0.191, 2.395, 20.081], [5.67, 9.068, 17.888]]}, "run_times": ["melt and quench of 2 cells with the learned potential PET-MAD, 64 runs (173 atoms): 2,677 to 6,083 s each on 4 vCPUs (AMD EPYC, Intel Xeon).", "r²SCAN relaxation in VASP, 128 runs (173 atoms): 1,698 to 10,120 s each on 16 vCPUs (AMD EPYC, Intel Xeon).", "HSE06 single point in VASP, 4 runs (173 atoms): 1,449 to 2,208 s each on 16 vCPUs (AMD EPYC, Intel Xeon)."]}